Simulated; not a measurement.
{"formula": "KBa2InI6", "space_group": "R3", "property": "electric field gradients and quadrupole couplings", "method": {"name": "r²SCAN+rVV10", "program": "dft", "known_error": "In our tests on 74 crystals, 83 quadrupole couplings of various elements lay typically 10% from the measured ones, and within 25% four times in five, though small ones can be far off."}, "notes": ["The gradients are for atoms at rest. Vzz is the tensor's principal value of largest size. A coupling is the size of eQVzz/h, for the isotope's tabulated quadrupole moment Q (Stone, IAEA, INDC(NDS)-0833, 2021). A site's number counts its element's sites in the structure's order.", "Spin–orbit coupling is left out, which can move the gradients at and beside In and I. In our tests it moved some heavy elements' by next to nothing, and Bi's in Bi₂Se₃ by over half.", "The remaining notes are on the crystal's structure and ground state.", "The gap of a halide in r²SCAN+rVV10 is typically 25 to 35% too narrow, by our tests."], "values": {"sites": {"K": {"Vzz_1e21_V_per_m2": 0.41, "asymmetry": 0.0, "isotope": "39K", "quadrupole_coupling_size_MHz": 0.605, "highest_NQR_line_MHz": 0.302}, "Ba1": {"Vzz_1e21_V_per_m2": 3.0, "asymmetry": 0.0, "isotope": "137Ba", "quadrupole_coupling_size_MHz": 17.1, "highest_NQR_line_MHz": 8.57}, "Ba2": {"Vzz_1e21_V_per_m2": 2.15, "asymmetry": 0.0, "isotope": "137Ba", "quadrupole_coupling_size_MHz": 12.3, "highest_NQR_line_MHz": 6.14}, "In": {"Vzz_1e21_V_per_m2": 0.78, "asymmetry": 0.0, "isotope": "115In", "quadrupole_coupling_size_MHz": 14.5, "highest_NQR_line_MHz": 2.42}, "I1": {"Vzz_1e21_V_per_m2": -7.38, "asymmetry": 0.35, "Vzz_axis": "at 77° to its shortest bond (to Ba)", "isotope": "127I", "quadrupole_coupling_size_MHz": 123, "highest_NQR_line_MHz": 36.0}, "I2": {"Vzz_1e21_V_per_m2": -6.29, "asymmetry": 0.67, "Vzz_axis": "at 70° to its shortest bond (to Ba)", "isotope": "127I", "quadrupole_coupling_size_MHz": 105, "highest_NQR_line_MHz": 29.2}}}, "structure": {"cell": {"a": 8.84, "c": 22.292}, "sites": [["K", "3a", 0, 0, 0], ["Ba", "3a", 0, 0, 0.2078], ["Ba", "3a", 0, 0, 0.7072], ["In", "3a", 0, 0, 0.5011], ["I", "9b", 0.0412, 0.6753, 0.7734], ["I", "9b", 0.0407, 0.3708, 0.2708]], "relaxed_in": "r²SCAN+rVV10", "starting_structure": "a calculated one from the Alexandria database"}, "ground_state": {"method": "r²SCAN+rVV10", "program": "dft", "energy_above_hull_meV_per_atom": 91, "magnetic_order": "none"}, "notes_on_the_results": {"notes": ["By Löwdin's projections, I1's p orbital along the axis of Vzz holds 1.88 electrons, and the two across it 1.78 each on average; I2's p orbital along the axis of Vzz holds 1.87 electrons, and the two across it 1.79 each on average. These counts move charge from anions to cations, so they compare only between sites with like neighbours, and to about 0.03 electron. In our tests an imbalance of under 0.2 electron followed the gradient poorly."]}, "run_times": {"this_property": ["r²SCAN+rVV10 single point with electric field gradients (10 atoms, 98 k-points): 65 s on 4 vCPUs (Intel Xeon).", "r²SCAN+rVV10 single point (10 atoms, 98 k-points): 70 s on 4 vCPUs (Intel Xeon).", "Together these used 9.0 vCPU-minutes."]}}